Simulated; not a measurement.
{"title": "The residual resistivity of Ru (hcp) with Al on sites of Ru, 12.0 for each 100 of all its sites", "composition, at.%": {"Ru": 88.0, "Al": 12.0}, "the perfect crystal": "Ru (hcp), P6_3/mmc (194)", "series": ["The residual resistivity of Ru (hcp) with Al on sites of Ru", "The residual resistivity of Ru (hcp) with defects, about 12 for each 100 of all the crystal's sites", "The residual resistivity of metals with Al on sites of the host, about 12 for each 100 of all the crystal's sites"], "method": "The Kubo–Greenwood formula, summed by our own script on the levels and velocities of plane-wave PAW DFT in VASP 6.6.1, in r²SCAN, PBEsol and LDA, all on structures that PBEsol relaxed at 400 eV on 2×2×2 k-points. Each method has one self-consistent run on each cell, on 8 other inequivalent k-points, at 400 eV, with a Gaussian smearing of 0.1 eV and the PBE PAW datasets Al and Ru. The runs have no spin, and no moments were tried. A periodic cell conducts perfectly by itself, so each one's conductivity, as a mean over directions, was summed with an added scattering rate η of 0.1 to 0.5 eV (a Lorentzian's half width), and fitted to 1/(ρ + aη) + cη. The result is the cells' mean ρ, and the extrapolation is our own. The atoms are at rest, so it leaves out phonons, as well as grain boundaries, surfaces, spin–orbit coupling and localisation beyond the cell.", "structures found by": "Three supercells of different shapes each had 192 Ru sites. In each, 23 random Ru atoms were replaced by Al. Each cell was shaken and relaxed on the learned potential PET-MAD, and PBEsol then relaxed its atoms and its cell. The disorder is frozen in, and wasn't annealed. We didn't calculate whether the crystal would hold so much, or would hold it in this form, so a real film may instead have other defects, clusters or a second phase.", "our tests": "We compared about 680 of our results with about 3 defects for each 100 sites, in PBEsol, with the dilute limit by another method and program, which they needn't match exactly. In hosts with ample carriers, about 530 defects with no spin gave a median of 0.99 times that limit, with four fifths between 0.78 and 1.22 times, and all between 0.3 and 2.5. Another 70 weak scatterers, whose limit is under 5 µΩ·cm, gave 0.8 to 2.3 times, and 34 that were run with spin 0.2 to 1.9. In semimetals and other hosts with few carriers, 46 gave 0.1 to 3.3 times. That leaves out the cases that we call unresolved and ten whose guests lay in another place, and no larger amount was compared. The functionals share these errors, so their spread is no bound on them.", "lab check": "This method narrowly passed its lab check on crystals. r²SCAN (or PBEsol, for three with moments) was off by a factor of 1.32 on average, where our limit for passing is 1.35, against the measured residual resistivities of 21 crystals with 2 to 26% of vacancies or solutes. It gave 0.6 to 1.3 times the measured value, but 3.5 times for one nitride whose perfect crystal is unstable. It put in the right order all ten pairs that differ only in amount, and whose measured values differ by over 20%. None had interstitials or exchanged atoms, and none was of NiAl, TiN, Ru, Mo, Rh or Ir.", "results": {"r²SCAN": {"the residual resistivity, in µΩ·cm": 73.0, "the same from each cell alone, µΩ·cm": [73.5, 71.2, 74.2], "the same from η of 0.2 to 0.6 eV, µΩ·cm": 73.0, "the same for the perfect crystal, which should give zero, µΩ·cm": 0.3, "states at the Fermi level, per eV and atom": 0.81, "the perfect crystal's states there": 0.83}, "PBEsol": {"the residual resistivity, in µΩ·cm": 72.3, "the same from each cell alone, µΩ·cm": [72.8, 70.7, 73.5], "the same from η of 0.2 to 0.6 eV, µΩ·cm": 72.4, "the same for the perfect crystal, which should give zero, µΩ·cm": 0.3, "states at the Fermi level, per eV and atom": 0.85, "the perfect crystal's states there": 0.85}, "LDA": {"the residual resistivity, in µΩ·cm": 71.5, "the same from each cell alone, µΩ·cm": [72.0, 69.8, 72.9], "the same from η of 0.2 to 0.6 eV, µΩ·cm": 71.6, "the same for the perfect crystal, which should give zero, µΩ·cm": 0.3, "states at the Fermi level, per eV and atom": 0.85, "the perfect crystal's states there": 0.86}}, "the methods' range, as % of their mean": 2, "the resistivity over the number of defects for each 100 of all the sites, µΩ·cm": {"r²SCAN": 6.1, "PBEsol": 6.0, "LDA": 6.0}, "each element's rough share of the states at the Fermi level within the atoms' spheres, in r²SCAN, %": {"Ru": 100, "Al": 0}, "the relaxed cells, in PBEsol": {"density, g/cm³": 11.5, "the perfect crystal's density, g/cm³": 12.7, "swelling over the perfect crystal with as many sites, % by volume (unsure by 0.5 points or more)": 0.7, "the largest principal strain of any cell against the perfect crystal, at equal volumes, % (unsure by up to 2 points)": 0.7, "rms move of the atoms from their sites, Å": 0.04, "shortest and typical distance from an atom of the first element to the nearest of the second, Å": {"Al–Al": [2.67, 2.73], "Al–Ru": [2.59, 2.62], "Ru–Ru": [2.54, 2.6]}}, "the first cell": {"vectors, Å": [[5.356, -9.303, -8.553], [10.719, 0.014, 8.542], [-5.381, -9.318, 8.554]], "atoms, Å": [["Al", -0.02, -12.45, 1.11], ["Al", 4.01, -14.73, 5.33], ["Al", 5.39, -12.4, 5.34], ["Al", 4.01, -10.09, 1.02], ["Al", 4.0, -10.06, 5.39], ["Al", 3.98, -8.52, 3.21], ["Al", 2.67, -7.74, 9.58], ["Al", 8.01, -17.01, 5.32], ["Al", 6.65, -8.56, -1.03], ["Al", 5.37, -6.21, 3.15], ["Al", 5.34, -6.19, 7.52], ["Al", 9.38, -14.66, 5.32], ["Al", 7.99, -12.4, 1.08], ["Al", 6.68, -8.55, -5.42], ["Al", 10.68, -10.82, 3.21], ["Al", 10.7, -10.8, 7.48], ["Al", 8.05, -7.76, -3.24], ["Al", 6.73, -3.83, 3.2], ["Al", 10.75, -12.51, 1.08], ["Al", 10.67, -10.9, -1.07], ["Al", 6.7, -0.81, 5.26], ["Al", 12.06, -8.49, -0.98], ["Al", 1.33, -3.88, -1.07], ["Ru", 1.33, -14.76, 1.07], ["Ru", 2.66, -15.52, 3.16], ["Ru", 1.35, -13.19, 3.26], ["Ru", 0.01, -12.42, 5.34], ["Ru", 1.31, -13.19, 7.5], ["Ru", -1.35, -10.08, 5.35], ["Ru", -0.03, -10.86, 7.48], ["Ru", -2.71, -7.76, 5.34], ["Ru", -1.36, -8.55, 7.48], ["Ru", 2.67, -17.06, 1.01], ["Ru", 4.03, -17.86, 3.18], ["Ru", 5.34, -15.47, 7.48], ["Ru", 2.68, -12.42, 1.04], ["Ru", 3.98, -13.17, 3.14], ["Ru", 2.67, -12.44, 5.38], ["Ru", 4.02, -13.21, 7.53], ["Ru", 1.33, -10.09, 1.1], ["Ru", 2.68, -10.87, 3.21], ["Ru", 1.31, -10.09, 5.36], ["Ru", 2.68, -10.86, 7.5], ["Ru", 1.32, -10.11, 9.61], ["Ru", 2.69, -10.83, 11.69], ["Ru", -0.01, -7.77, 1.06], ["Ru", 1.3, -8.55, 3.21], ["Ru", -0.03, -7.77, 5.32], ["Ru", 1.33, -8.54, 7.45], ["Ru", -0.02, -7.74, 9.59], ["Ru", 1.32, -8.52, 11.7], ["Ru", -1.36, -5.43, 5.35], ["Ru", -0.01, -6.22, 7.5], ["Ru", 4.01, -14.74, 1.08], ["Ru", 5.35, -15.53, 3.2], ["Ru", 2.67, -12.4, -3.21], ["Ru", 4.0, -13.17, -1.08], ["Ru", 6.73, -14.72, 5.35], ["Ru", 8.03, -15.48, 7.55], ["Ru", 5.32, -12.43, 1.05], ["Ru", 6.68, -13.18, 3.2], ["Ru", 6.7, -13.19, 7.53], ["Ru", 5.35, -12.41, 9.62], ["Ru", 6.67, -13.17, 11.76], ["Ru", 4.02, -10.08, -3.2], ["Ru", 5.32, -10.89, -1.12], ["Ru", 5.33, -10.84, 3.19], ["Ru", 5.37, -10.85, 7.56], ["Ru", 4.0, -10.09, 9.6], ["Ru", 5.34, -10.84, 11.74], ["Ru", 2.69, -7.73, -3.21], ["Ru", 3.95, -8.53, -1.12], ["Ru", 2.66, -7.76, 1.05], ["Ru", 2.65, -7.75, 5.38], ["Ru", 3.99, -8.52, 7.48], ["Ru", 3.96, -8.54, 11.74], ["Ru", 9.35, -17.83, 7.48], ["Ru", 1.34, -5.44, 1.09], ["Ru", 2.64, -6.19, 3.22], ["Ru", 1.31, -5.44, 5.33], ["Ru", 2.64, -6.18, 7.43], ["Ru", 6.66, -14.74, 1.06], ["Ru", 8.02, -15.48, 3.16], ["Ru", -0.02, -3.1, 1.1], ["Ru", 1.35, -3.89, 3.18], ["Ru", 5.36, -12.41, -3.23], ["Ru", 6.67, -13.19, -1.12], ["Ru", 9.36, -14.75, 9.62], ["Ru", -0.02, -15.49, 3.21], ["Ru", 8.04, -12.36, 5.33], ["Ru", 9.35, -13.17, 7.48], ["Ru", 8.01, -12.39, 9.63], ["Ru", -1.35, -13.22, 3.25], ["Ru", 6.68, -10.08, 1.1], ["Ru", 7.97, -10.84, 3.25], ["Ru", 6.69, -10.07, 5.35], ["Ru", 8.0, -10.84, 7.5], ["Ru", 6.7, -10.07, 9.65], ["Ru", 8.03, -10.85, 11.74], ["Ru", 6.65, -10.07, 13.89], ["Ru", -2.7, -10.85, 7.44], ["Ru", 5.38, -7.76, -3.23], ["Ru", 5.34, -7.76, 1.06], ["Ru", 6.68, -8.54, 3.21], ["Ru", 5.36, -7.73, 5.38], ["Ru", 6.7, -8.54, 7.48], ["Ru", 5.37, -7.74, 9.66], ["Ru", 6.69, -8.53, 11.76], ["Ru", 5.36, -7.75, 13.88], ["Ru", -4.05, -8.54, 7.5], ["Ru", 4.03, -5.43, -3.18], ["Ru", 5.35, -6.2, -1.08], ["Ru", 4.01, -5.43, 1.02], ["Ru", 4.05, -5.42, 5.31], ["Ru", 4.0, -5.42, 9.65], ["Ru", 5.35, -6.18, 11.71], ["Ru", 10.69, -15.49, 7.49], ["Ru", -2.7, -12.42, 5.32], ["Ru", 4.04, -3.89, -1.09], ["Ru", 2.68, -3.1, 1.1], ["Ru", 3.99, -3.86, 3.21], ["Ru", 2.67, -3.11, 5.36], ["Ru", 3.98, -3.85, 7.46], ["Ru", 9.37, -13.15, 3.22], ["Ru", 1.34, -0.8, 1.01], ["Ru", 2.7, -1.58, 3.2], ["Ru", 6.72, -10.06, -3.25], ["Ru", 8.0, -10.88, -1.11], ["Ru", -0.02, -17.07, 1.04], ["Ru", 10.73, -12.37, 5.34], ["Ru", 1.32, -13.2, -1.08], ["Ru", 9.38, -10.06, 1.06], ["Ru", 9.36, -10.05, 5.34], ["Ru", 9.37, -10.08, 9.65], ["Ru", -0.02, -10.87, 3.24], ["Ru", 9.33, -8.53, -1.08], ["Ru", 8.03, -7.77, 1.13], ["Ru", 9.34, -8.48, 3.22], ["Ru", 8.02, -7.75, 5.34], ["Ru", 9.37, -8.48, 7.49], ["Ru", 8.02, -7.75, 9.61], ["Ru", -1.35, -8.53, 3.21], ["Ru", 1.32, -14.73, 5.36], ["Ru", 8.05, -6.24, -1.02], ["Ru", 6.7, -5.43, 1.01], ["Ru", 8.05, -6.2, 3.21], ["Ru", 6.68, -5.46, 5.36], ["Ru", 8.05, -6.21, 7.48], ["Ru", 6.72, -5.47, 9.64], ["Ru", 8.03, -6.19, 11.76], ["Ru", 12.06, -14.72, 5.34], ["Ru", 2.65, -15.5, -1.07], ["Ru", 5.37, -3.1, 1.02], ["Ru", 5.34, -3.11, 5.32], ["Ru", 6.71, -3.87, 7.43], ["Ru", 12.07, -13.19, 3.24], ["Ru", -1.38, -10.09, 9.61], ["Ru", 5.34, -1.52, 3.15], ["Ru", 9.37, -10.09, -3.22], ["Ru", 12.03, -10.07, 5.32], ["Ru", 2.68, -10.87, -1.1], ["Ru", 10.68, -7.76, 1.12], ["Ru", 12.06, -8.49, 3.22], ["Ru", 10.71, -7.74, 5.34], ["Ru", 1.34, -8.49, -1.07], ["Ru", 9.38, -5.42, 1.07], ["Ru", 10.69, -6.19, 3.19], ["Ru", 9.38, -5.38, 5.33], ["Ru", 10.68, -6.2, 7.47], ["Ru", 9.38, -5.41, 9.61], ["Ru", 0.0, -6.22, 3.21], ["Ru", 2.66, -12.41, 9.59], ["Ru", 9.4, -3.87, 3.18], ["Ru", 8.06, -3.12, 5.37], ["Ru", 9.35, -3.86, 7.49], ["Ru", 8.06, -3.09, 9.61], ["Ru", -1.35, -3.86, 3.22], ["Ru", 8.0, -1.52, 7.47], ["Ru", 12.03, -10.1, 1.1], ["Ru", 13.41, -10.86, 3.19], ["Ru", 5.42, -17.13, 5.4], ["Ru", 13.4, -7.74, 1.11], ["Ru", 3.99, -8.54, -5.35], ["Ru", 6.68, -14.74, 9.64], ["Ru", 13.41, -6.19, 3.2], ["Ru", 12.05, -5.41, 5.29], ["Ru", 2.68, -6.22, -1.07], ["Ru", 10.71, -3.06, 5.29], ["Ru", 4.01, -10.09, 13.89], ["Ru", 10.69, -1.52, 7.47], ["Ru", 14.73, -10.06, 1.06], ["Ru", 5.32, -10.88, -5.35]]}, "run_times": ["relaxations with the learned potential PET-MAD, and not DFT, 4 runs (192 atoms): 36 to 64 s each on 4 vCPUs (AMD EPYC).", "PBEsol relaxation, in VASP, 4 runs (192 atoms): 1,174 to 3,123 s each on 32 vCPUs (AMD EPYC, Intel Xeon).", "r²SCAN single point with optical matrix elements, in VASP, 6 runs (192 atoms): 1,785 to 7,352 s each on 32 vCPUs (AMD EPYC, Intel Xeon).", "PBEsol single point with optical matrix elements, in VASP, 6 runs (192 atoms): 1,512 to 3,408 s each on 32 vCPUs (AMD EPYC, Intel Xeon).", "LDA single point with optical matrix elements, in VASP, 6 runs (192 atoms): 1,422 to 3,692 s each on 32 vCPUs (AMD EPYC, Intel Xeon)."]}